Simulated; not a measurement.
{"film": "amorphous In–Ga–Zn oxide (In:Ga:Zn = 1:4:1)", "defect": "one added Cl", "series": "Added Cl atoms in amorphous In–Ga–Zn oxide (In:Ga:Zn = 1:4:1), from site to site", "method": "Plane-wave PAW DFT in our DFT code, at the one k-point (¼, ¼, ¼) and at the film's own fixed lattice. r²SCAN found the structures, with the middle of a smooth cutoff at 330 eV in the searches and then at 540 eV. HSE06, DD-PBE0 and HISS are single points at those structures, at 510 eV. DD-PBE0 has 1/ε∞ = 0.294 of exact exchange, by the film's calculated ε∞, and HISS is a double range-separated hybrid. An even number of electrons was relaxed without spin, and then tested for a lower magnetic state in r²SCAN, but not in the hybrids. \"HSE06, relaxed\" is no single point, but has each structure converged again in HSE06. At each charge DFT relaxed starting structures about the site. Where a first round of those gave a form of the wanted sort, with an even number of electrons, a learned potential proposed more. The lowest form of that sort was taken, which needn't be the lowest in the cell. Where hops were searched, it then settled, step by step, into any lower minimum that it reaches with its charge kept, either over less than 0.2 eV or, if that minimum is no hop away, by a way no higher than its lowest hop. The film wasn't annealed about it. Only the ion Cl⁻ was searched, between the film's atoms or in the place of an O that it pushes out. The first starts lay within about 3.5 Å of the chosen O, and were followed wherever they relaxed to. A formation energy has the Fermi level at the same method's conduction edge, counts Cl from ½Cl₂ at rest, and has Kumagai and Oba's correction for a charge's images. The edges are from a 2×2×2 mesh through Γ. Electrons that spread over more than a quarter of the atoms are the band's, and give no value. Atoms' charges and spins, lengths and harmonic wavenumbers are r²SCAN's, the last with all but the defect's own atoms held. A free energy adds the ideal gases, those atoms' modes and an O₂'s spin states, less the chosen O's three modes for each O of the film that those atoms include or replace, and no other change in the film's vibrations or edges. To see whether the glass itself had relaxed, each of r²SCAN's forms was undone and relaxed, which can miss a gain. A form one hop away wasn't, and may include one. It's the end of a hop that was recorded, and others may end lower. In, Ga and Zn count as bonded to O, F or N within 2.65, 2.35 and 2.5 Å, and to Cl within 0.35 more. Two anions are bonded within 2.1 Å, or 2.3 with Cl. A metal's count of O leaves out an added O₂. Its bond to O is broken or made if it passes that length by 0.15 Å on both sides. Coordinates are in Å from the middle of the defect's anions, or from the O that has most of a lone hole, as are a form's distances to the chosen site and to other forms. The film's change leaves out any atom that is added or taken out, with its bonds.", "film's_making": "The film is modelled by 8 cubic, periodic and stoichiometric cells of 174 atoms, with no surface and no hydrogen of their own. A learned potential cooled each from a melt, at 10 K/ps from 1,900 to 700 K, at no pressure. r²SCAN relaxed the cells to zero pressure, though a cube keeps a shear stress of about 1 GPa, and aged them: it put a vacancy (neutral, and +2) or a proton at each O, or a hydride beside each metal atom, relaxed, undid that and relaxed again, and kept any form that was over 0.04 eV lower with no O–O or metal–metal bond. A wider search can still find lower ones. A sputtered or ALD film isn't made so, and its structure may differ.", "known_errors": "At 30 sites of ten such defects in three compositions, r²SCAN's search was repeated with up to twice the starts and other random shakes. Of their 55 forms, 51 kept their energy within 0.05 eV. The other four differed by 0.3 to 0.5 eV (20 to 35% of r²SCAN's mean gap), two each way, so a search can miss a lower form. In cells four times as large, relaxed again in r²SCAN at the lower cutoff and with no new search, 55 formation energies moved by 0.13 eV, and 39 levels by 0.12 (root mean squares; both about 9% of that gap). Those of charged added O, of two holes and of two trapped electrons moved by up to 0.5. At the same structures, 16 r²SCAN levels differed in VASP by 0.04 eV, and 47 formation energies by 0.08 (root mean squares; 3 and 6% of that gap).", "lab_check": "No energy or level of this defect in an amorphous film was compared with a measurement, so those and their trends with composition are unchecked. In crystals, the enthalpies of making ZnCl₂, GaCl₃ and InCl₃ from their metals' oxides and Cl₂, with O₂ given off, were compared with measured ones, at 298 K and with r²SCAN's harmonic modes. HSE06's were 0.06 eV off for each Cl (a root mean square; 25% of these small enthalpies), within our bar of 0.2 eV, r²SCAN's 28%, DD-PBE0's 24% and HISS's 9%. HSE06's changes between metals were off by 12% of the measured changes, within our bar of 50%. None has dispersion, which would lower these open crystals, so errors may cancel there. HSE06's gap of amorphous InGaZnO₄ is 21% under measured ones, and DD-PBE0's and HISS's are 8 to 9% over.", "cell": {"atoms": "In12 Ga48 Zn12 O102", "side_Å": 12.95, "film's_density_g/cm³": 5.53}, "site": "cell 3, site 134, an O that was chosen at random, apart from its cell's others", "cell's_gap_eV": {"r²SCAN": 1.98, "HSE06": 3.14, "DD-PBE0": 4.28, "HISS": 4.07, "HSE06, relaxed": 3.17}, "calculated_static_permittivity_in_the_correction": 11.9, "charges": [{"charge": "−1", "starting_structures": "54", "it_is": "a chloride ion", "its_anions": [{"atom": "Cl", "its_metals_(and_how_many_O_each_has)": "Zn at 2.50 Å (4 O), In at 2.60 Å (4 O), Zn at 2.66 Å (4 O)", "Bader_charge_e": -0.7}], "from_the_chosen_site_Å": 5.71, "film's_change": {"furthest_move": "O by 0.71 Å", "move_over_0.5_Å": "2 O", "bonds_broken": "1 Ga–O and 1 Zn–O", "bonds_made": "1 Ga–O"}, "atoms_within_3.5_Å_xyz": "Cl 0.00 0.00 0.00; Zn 1.70 -1.70 -0.69; In -2.57 0.22 -0.34; Zn -0.88 -2.01 1.50; Ga -0.07 0.38 -2.71; Ga 2.17 0.63 1.71; O 1.19 2.24 1.34; O 2.86 -0.26 0.22; O 0.72 -1.27 -2.54; O -1.98 2.11 0.53; O -1.92 0.12 -2.29; O -2.47 -1.62 0.49; O 1.16 -0.50 2.73; O 0.63 -2.92 0.55; O 1.22 1.63 -2.32; Ga -0.62 2.66 1.62; In 1.63 2.95 -0.61", "its_own_atoms'_wavenumbers_cm⁻¹": [272, 221, 169], "formation_energy_eV": {"r²SCAN": -1.05, "HSE06": -1.04, "DD-PBE0": -1.62, "HISS": -1.66, "HSE06, relaxed": -1.06}, "of_which_the_images'_correction_in_r²SCAN_eV": 0.12, "to_add_for_a_free_energy_eV": {"against": "1 bar of Cl₂", "100 °C": 0.35}}], "notes": ["At charge −1, this is the form into which it settled while its hops were searched, 0.11 eV under the first search's lowest in r²SCAN."], "note_on_the_runs": "A run of rough relaxations has up to four, with the time of all and the steps of the longest.", "run_times": ["rough r²SCAN relaxations of a search, in our DFT code, 18 runs (174 to 175 atoms): 87 to 4,592 s each on 4 vCPUs (AMD EPYC, AMD EPYC 9755, Intel Xeon).", "relaxations with a learned potential, and not DFT (175 atoms): 7 s on one shared H100.", "r²SCAN relaxation and single point, in our DFT code, 4 runs (174 to 175 atoms): 222 to 263 s each on 8 vCPUs (AMD EPYC, AMD EPYC 9755, Intel Xeon).", "single points in HSE06, DD-PBE0, HISS, with the search for lower states, in our DFT code, 2 runs (175 atoms): 43 to 45 s each on one H100.", "HSE06 relaxation and single point, in our DFT code, 2 runs (175 atoms): 23 to 24 s each on one H100.", "r²SCAN force constants by finite differences, in our DFT code, 3 runs (174 to 175 atoms): 177 to 649 s each on 8 vCPUs (AMD EPYC, AMD EPYC 9755, Intel Xeon).", "the molecule Cl₂ in each method, with its modes, in our DFT code (2 atoms): 507 s on 8 vCPUs (Intel Xeon).", "single points in HSE06, DD-PBE0, HISS, with the search for lower states, in our DFT code (174 atoms): 748 s on 16 vCPUs (AMD EPYC).", "HSE06 relaxation and single point, in our DFT code (174 atoms): 477 s on 16 vCPUs (AMD EPYC).", "single points in r²SCAN, HSE06, DD-PBE0, HISS, with the search for lower states, in our DFT code (174 atoms): 3,505 s on 32 vCPUs (Intel Xeon).", "single points in HSE06, with the search for lower states, in our DFT code (174 atoms): 40 s on one H100."]}